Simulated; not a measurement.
{"film": "amorphous Zn₂SiO₄", "guest": "Pt", "charge": "+2", "method": "Plane-wave PAW DFT in our DFT code, at Γ, in fixed periodic cells with one added atom of the guest. Many starts were proposed by a learned potential, and r²SCAN found every structure here, with a cutoff of 330 eV, coarse grids and a held total spin. Energies are single points at those structures, with a free spin and the program's search for lower electronic states, in r²SCAN, r²SCAN+rVV10 and PBEsol at 570 eV, and in HSE06 and DD-PBE0 at 510 eV. (The cutoffs are smooth, and the program's warnings quote their upper ends, 10% higher.) Another method may prefer another site, spin or path than r²SCAN's. DD-PBE0 is PBE0 with 1/ε∞ of exact exchange, here 0.32. A full shell with a wide gap was tested for a magnetic state only in r²SCAN. There is no spin–orbit coupling, and no thermal or zero-point term. A cell's highest filled and lowest empty Kohn–Sham levels are given where they lie at the guest, shifted for its images, which can put them outside the gap.", "cells": "The film is modelled by 5 periodic cells, with no surface, which were chosen from 8 for a low energy and a wide gap. They were quenched from the melt, with springs to keep hot anions from pairing: 5 by the learned potential NEP89, under 1 GPa, at a median of about 8 K/ps. The learned potential PET-MAD-S 1.6 then annealed each briefly and kept whichever of 320 or more local disturbances lowered it, and r²SCAN+rVV10 relaxed it to zero stress. This record uses 2 of them.", "check_against_measurements": "This film and charge haven't been checked. In the method's main check, which it missed, singly charged ions' barriers in SiO₂ and As₂Se₃ were about a quarter too low. Six looser comparisons were from 56% too low to 31% too high, and four disputed or doubtful measurements were missed by factors of 2 to 9.", "known_errors": "Cells' barriers scatter by a median 21% of their mean. A missed chain leaves a barrier too high, and a missed site too low. Searched twice as hard from another seed, 11 barriers under 2.8 eV moved by a mean of 7% (37% at worst). Higher ones are usually too high: 11 moved by a mean of 12% (39% at worst), mostly downwards. The RPA, at r²SCAN's structures, differed from 113 full shells' barriers by a mean of 4%, and VASP's r²SCAN from 14 barriers by 1%. In cells four times as large, 9 barriers at charge +1 moved by a mean of 1.4%, and 3 other saddles weren't found again. Real films have rarer and deeper traps, and other defects, than a few small cells do.", "film_alone": {"atoms_in_a_cell": {"O": 64, "Si": 16, "Zn": 32}, "density_g_per_cm3": 4.56, "r²SCAN_permittivity_at_Γ_as_a_median_of_three_cells": {"static": 9.92, "optical": 3.15}, "gap_at_Γ_eV": {"r²SCAN": 2.85, "r²SCAN+rVV10": 2.79, "PBEsol": 2.27, "HSE06": 4.15, "DD-PBE0": 5.62}}, "definitions": "A cell's barrier is the highest top on the lowest chain of hops found that takes the guest from its lowest site to a site at least 10 Å away, and counts from the lowest site. The search, in r²SCAN, pulled the guest from the low sites in many directions, ran elastic bands between some of them, converged the saddles that mattered, and relaxed to both sides of each. The other methods were run only at the first site and r²SCAN's one or two highest tops, so they can miss their own highest. It's that atom's own barrier, with no field and no other defect. The charge is the whole cell's, and the barrier has no correction for its images. The film's strain energy is that of its atoms as they stand, with the guest taken away, over the untouched film. Its lasting change compares the last site with the first, each emptied and relaxed. Two of the film's atoms count as bonded up to 0.33 Å over their covalent radii's sum, unless both are Si, Ge, B or P and they share two or more N, O or C neighbours. A bond is listed as broken or made only if their distance also changes by over 0.5 Å, and a metal's contacts with metals, Si or Ge aren't listed.", "this_charge's_mean_energy_over_the_stablest_at_mid-gap_eV": {"r²SCAN": 0.0, "HSE06": 0.0}, "mean_barrier_eV": {"r²SCAN": 3.8, "r²SCAN+rVV10": 3.76, "PBEsol": 3.7, "HSE06": 4.04, "DD-PBE0": 4.15}, "methods_spread_percent_of_r²SCAN's": 12, "methods_agree_on_the_cells'_order": true, "rates": {"about": "log₁₀ of the rate a second of such a move, from each method's mean barrier, with an assumed prefactor of 10¹³ a second, no field, and the film and the charge unchanged. An error of 0.2 eV is 1.5 powers of ten at 400 °C.", "100 °C": {"r²SCAN": -38.3, "r²SCAN+rVV10": -37.8, "PBEsol": -37.0, "HSE06": -41.6, "DD-PBE0": -43.1, "r²SCAN's_slowest_and_fastest_cells": [-43.5, -33.2]}, "400 °C": {"r²SCAN": -15.5, "r²SCAN+rVV10": -15.2, "PBEsol": -14.7, "HSE06": -17.2, "DD-PBE0": -18.1, "r²SCAN's_slowest_and_fastest_cells": [-18.3, -12.6]}}, "by_cell": {"cell 1": {"search": "4 paths that a learned potential proposed, 207 pulls and 7 bands met 200 sites and 30 converged saddles, in 10,421 force calls, of which the last 5,209 gained little or nothing.", "barrier_eV": {"r²SCAN": 3.42, "r²SCAN+rVV10": 3.39, "PBEsol": 3.35, "HSE06": 3.68, "DD-PBE0": 3.77}, "r²SCAN": {"lowest_site": {"film's_bonds_changed": {"broken": {"Zn–O": 9}, "made": {"Zn–O": 8}}, "neighbours_Å": "O 2.00, O 2.01, O 2.06, O 2.08", "guest's_Bader_charge_e": 0.79, "cell's_moment_μB": 0, "highest_filled_level": {"over_the_film's_valence_edge_eV": -0.66, "share_on_the_guest": 0.48}, "film's_strain_energy_eV": 2.76, "atoms_within_3.6_Å_of_the_guest_xyz": "O -0.35 1.83 0.71; O 1.75 0.28 -0.95; O -1.66 -0.35 1.17; O 0.57 -1.82 -0.83; Si 2.17 -1.27 -0.50; Zn -2.68 -0.96 -0.49; Si -1.24 -1.49 2.32; Zn -2.34 1.59 1.16; Si 0.84 2.41 1.72; O 2.68 -1.35 1.03; Zn 2.04 2.20 -1.05; Zn -0.48 -1.50 -2.77; Zn 1.97 -0.59 2.61; O 1.26 1.32 2.83; O 0.04 -1.12 3.19; O -2.28 -0.86 -2.35; O -1.08 -2.89 1.56; O -3.28 1.08 -0.58; O 0.51 2.85 -2.02; Zn -0.12 -3.55 -0.01; O 2.15 2.71 0.79"}, "highest_top": {"distance_from_the_lowest_site_Å": 2.1, "film's_bonds_changed_since_then": {"broken": {"Zn–O": 8}, "made": {"Zn–O": 6}}, "neighbours_Å": "O 1.91, O 2.10, O 2.23, O 2.42, Zn 2.58, Zn 3.03", "guest's_Bader_charge_e": 0.87, "cell's_moment_μB": 0.0, "guest's_Hirshfeld_moment_μB": 0.02, "highest_filled_level": {"over_the_film's_valence_edge_eV": -0.2, "share_on_the_guest": 0.47}, "lowest_empty_level": {"over_the_film's_valence_edge_eV": 0.93, "share_on_the_guest": 0.54}, "film's_strain_energy_eV": 3.99, "atoms_within_3.6_Å_of_the_guest_xyz": "O 1.05 1.08 1.18; O -1.97 -0.55 -0.49; O 1.98 -1.01 -0.21; O -0.70 2.10 -0.97; Zn -1.30 -0.41 2.19; O -0.37 -2.03 1.81; Zn -1.72 0.45 -2.16; O 1.84 1.45 -1.67; Zn -0.72 -2.95 0.02; Si 0.83 2.67 -1.27; Zn 3.10 0.60 -0.51; Zn -0.05 2.34 2.27; O -0.95 -2.58 -1.88; O -1.74 1.36 2.57; Zn 1.55 0.02 -3.02; Si 2.32 1.08 2.26; O -0.30 0.23 -3.46; Si -3.47 -0.71 0.09"}, "hops": [{"top_eV": 3.42, "neighbours_at_the_top_Å": "O 1.91, O 2.10, O 2.23, O 2.42, Zn 2.58, Zn 3.03", "next_site_eV": 1.41, "neighbours_there_Å": "O 1.94, O 2.00, O 2.02, O 2.10, Zn 2.57, Zn 2.86", "guest_moves_Å": 2.1, "film's_largest_move_Å": 1.3, "lesser_sites_passed": 1}, {"top_eV": 2.96, "neighbours_at_the_top_Å": "O 1.98, O 2.01, O 2.02, O 2.50, Zn 2.59, Zn 2.62", "next_site_eV": 0.9, "neighbours_there_Å": "O 1.99, O 2.06, O 2.09, O 2.12, Zn 2.54", "guest_moves_Å": 2.3, "film's_largest_move_Å": 1.3, "lesser_sites_passed": 1}, {"top_eV": 2.06, "neighbours_at_the_top_Å": "O 1.82, O 1.90, Zn 2.43", "next_site_eV": 0.97, "neighbours_there_Å": "O 2.03, O 2.04, O 2.06, O 2.06, Zn 2.52", "guest_moves_Å": 3.1, "film's_largest_move_Å": 1.8, "lesser_sites_passed": 3}, {"top_eV": 2.23, "neighbours_at_the_top_Å": "O 2.00, O 2.02, O 2.09, O 2.32, Zn 2.58, Zn 2.62", "next_site_eV": 0.48, "neighbours_there_Å": "O 1.97, O 2.02, O 2.06, O 2.17", "guest_moves_Å": 2.3, "film's_largest_move_Å": 1.5, "lesser_sites_passed": 2}, {"top_eV": 3.06, "top_is": "the highest point of a pull or a band, as no saddle converged", "neighbours_at_the_top_Å": "O 1.96, O 1.97, O 2.02", "next_site_eV": 1.49, "neighbours_there_Å": "O 1.96, O 2.01, O 2.10, O 2.11, Zn 2.50, Zn 2.73", "guest_moves_Å": 1.5, "film's_largest_move_Å": 1.2, "lesser_sites_passed": 1}, {"top_eV": 3.26, "top_is": "the highest point of a pull or a band, as no saddle converged", "neighbours_at_the_top_Å": "O 2.04, O 2.07, O 2.08, O 2.08, Zn 2.88", "next_site_eV": 2.62, "neighbours_there_Å": "O 1.99, O 2.02, O 2.06, O 2.06, Zn 2.39", "guest_moves_Å": 3.3, "film's_largest_move_Å": 1.1, "lesser_sites_passed": 4}], "film's_bonds_changed_at_the_end": {"broken": {"Zn–O": 11}, "made": {"Zn–O": 12}}, "lasting_change_in_the_film_eV": 0.68}}, "cell 2": {"search": "16 paths that a learned potential proposed, 546 pulls (13 of them drawing together atoms of the film that had lost a bond) and 22 bands met 466 sites and 101 converged saddles, in 30,578 force calls, of which the last 7,794 gained little or nothing. It had gone on from a lower site that was found after it first ended.", "barrier_eV": {"r²SCAN": 4.19, "r²SCAN+rVV10": 4.14, "PBEsol": 4.05, "HSE06": 4.39, "DD-PBE0": 4.54}, "r²SCAN": {"lowest_site": {"film's_bonds_changed": {"broken": {"Zn–O": 17, "Si–O": 1}, "made": {"Zn–O": 14, "Si–O": 2}}, "neighbours_Å": "O 1.97, O 2.02, O 2.04, O 2.08, Zn 2.57", "guest's_Bader_charge_e": 0.83, "cell's_moment_μB": 0, "highest_filled_level": {"over_the_film's_valence_edge_eV": 0.1, "share_on_the_guest": 0.48}, "film's_strain_energy_eV": 3.26, "atoms_within_3.6_Å_of_the_guest_xyz": "O 1.82 -0.71 -0.24; O -1.87 0.77 -0.04; O 0.22 0.79 1.87; O 0.00 -0.83 -1.91; Zn -1.60 -1.71 -1.06; Si 1.61 -1.53 -1.81; Zn 2.68 1.07 -0.02; Si -1.82 2.39 -0.19; O -0.73 2.74 -1.33; Si -0.66 0.32 3.19; Zn 0.88 2.76 1.68; Zn -3.11 0.01 1.25; O -0.73 -3.25 -0.38; Zn -0.89 -2.87 1.63; O 1.98 2.88 0.04; O -1.27 3.04 1.21"}, "highest_top": {"distance_from_the_lowest_site_Å": 4.0, "film's_bonds_changed_since_then": {"broken": {"Zn–O": 1}, "made": {"Zn–O": 2}}, "neighbours_Å": "O 1.98, O 2.11, O 2.25, O 2.27", "guest's_Bader_charge_e": 0.77, "cell's_moment_μB": 0, "lowest_empty_level": {"over_the_film's_valence_edge_eV": 0.79, "share_on_the_guest": 0.51}, "film's_strain_energy_eV": 3.34, "atoms_within_3.6_Å_of_the_guest_xyz": "O -0.35 -1.43 -1.33; O 0.41 1.98 0.62; O -1.28 -1.50 1.10; O 2.24 0.05 -0.38; Zn -2.32 -1.28 -0.74; O 1.56 -1.98 1.17; Zn -0.22 0.40 -2.82; Si 2.57 -0.78 1.03; Si -0.11 2.80 -0.77; O 0.56 2.07 -2.07; Si 0.12 -2.49 1.81; Si 0.39 -2.89 -1.27; Zn 2.47 1.86 0.86; O -1.74 2.72 -0.78; O 2.50 0.34 2.22; Zn -2.92 1.69 0.47; O -2.15 1.64 2.16; O -2.11 -0.04 -2.81; Zn 2.69 -1.01 -2.06; O -0.11 -3.54 0.11"}, "hops": [{"top_eV": 3.21, "neighbours_at_the_top_Å": "O 1.98, O 2.02, O 2.19", "next_site_eV": 1.98, "neighbours_there_Å": "O 1.94, O 2.07, O 2.11, O 2.21", "guest_moves_Å": 3.2, "film's_largest_move_Å": 1.3, "lesser_sites_passed": 2}, {"top_eV": 4.19, "neighbours_at_the_top_Å": "O 1.98, O 2.11, O 2.25, O 2.27", "next_site_eV": 2.41, "neighbours_there_Å": "O 2.00, O 2.03, O 2.04, O 2.06, Zn 2.59", "guest_moves_Å": 2.0, "film's_largest_move_Å": 1.9, "lesser_sites_passed": 1}, {"top_eV": 4.05, "neighbours_at_the_top_Å": "O 2.01, O 2.04, O 2.05", "next_site_eV": 2.6, "neighbours_there_Å": "O 2.00, O 2.00, O 2.11, O 2.18, Zn 2.87", "guest_moves_Å": 2.0, "film's_largest_move_Å": 1.0, "lesser_sites_passed": 1}, {"top_eV": 3.58, "neighbours_at_the_top_Å": "O 1.97, O 2.02, O 2.03, Zn 2.65, Zn 2.88", "next_site_eV": 2.1, "neighbours_there_Å": "O 1.99, O 2.07, O 2.11, O 2.14, Zn 2.85", "guest_moves_Å": 2.2, "film's_largest_move_Å": 1.5, "lesser_sites_passed": 1}, {"top_eV": 3.44, "neighbours_at_the_top_Å": "O 1.98, O 2.08, O 2.10, O 2.38, Zn 2.86", "next_site_eV": 1.97, "neighbours_there_Å": "O 1.99, O 2.01, O 2.07, O 2.09", "guest_moves_Å": 1.8, "film's_largest_move_Å": 1.9, "lesser_sites_passed": 2}, {"top_eV": 2.83, "neighbours_at_the_top_Å": "O 2.02, O 2.03, O 2.04, O 2.27", "next_site_eV": 2.83, "neighbours_there_Å": "O 2.02, O 2.04, O 2.05, O 2.18", "guest_moves_Å": 0.6, "film's_largest_move_Å": 0.7}], "film's_bonds_changed_at_the_end": {"broken": {"Zn–O": 6, "Si–O": 1}, "made": {"Zn–O": 5}}, "lasting_change_in_the_film_eV": -0.08}}}, "doubts": ["Some of these results are doubtful; see the notes after them."], "notes_on_the_results": {"doubts": ["In cell 2 the guest leaves the film damaged, so a lower way probably exists, which may be a collective one."]}, "run_times": ["further relaxations at one charge, in r²SCAN at the searches' cutoff, in our DFT code, 2 runs (113 atoms): 108 to 121 s each on one H100.", "a stretch of the search for hops, in r²SCAN at the searches' cutoff, in our DFT code, 6 runs (113 atoms): 343 to 1,351 s each on one H100.", "searches for saddles and their ends with a learned potential, and not DFT, 6 runs (113 atoms): 299 to 798 s each on one shared H100.", "saddles from proposed paths, in r²SCAN at the searches' cutoff, in our DFT code, 3 runs (113 atoms): 123 to 292 s each on one H100.", "single points in r²SCAN, with the search for lower states, in our DFT code, 9 runs (112 to 113 atoms): 57 to 791 s each on 8 vCPUs (AMD EPYC 9755).", "single points in r²SCAN, then r²SCAN+rVV10, then PBEsol, with the search for lower states, in our DFT code, 6 runs (113 atoms): 188 to 830 s each on 8 vCPUs (AMD EPYC 9755).", "single points in HSE06, then DD-PBE0, with the search for lower states, in our DFT code, 6 runs (113 atoms): 30 to 47 s each on one H100.", "relaxations of the film with the guest taken out, in r²SCAN at the searches' cutoff, in our DFT code, 3 runs (112 atoms): 284 to 912 s each on 4 vCPUs (AMD EPYC 9755).", "bands that could complete a lower chain, in r²SCAN at the searches' cutoff, in our DFT code (113 atoms): 44 s on one H100."]}